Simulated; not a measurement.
{"formula": "LaY2Mg6", "space_group": "P6/mmm", "property": "relaxed structure and formation energy", "method": {"name": "r²SCAN", "program": "dft", "known_error": "On alloys and other crystals with few anions or none in our tests, it missed measured formation enthalpies by 0.05 eV per atom and volumes by 1.5% on average. Its competing phases and elements may have used any of our builds. Put on one zero, their energies agreed within 0.13 meV per atom in nine of ten, but about one magnetic run in fifty ended in another state."}, "notes": ["A learned potential took the relaxation's first steps, and DFT finished it. No distortion of lower symmetry was looked for, except any that an order of spins or orbitals brings, so the crystal may be unstable against one.", "The hull is built from a list of measured and predicted phases of these elements, in the same method. Most of those were relaxed by a learned potential and then loosely by DFT, which in a few left the potential's cell as it was.", "In our tests the cohesive energies of 22 transition metals missed by 0.4 eV per atom on average, and a compound carries its elements' errors in proportion.", "The states at the Fermi level are averaged over about 0.1 eV.", "The formation energy is relative to double hcp La, hcp Y (ferromagnetic in r²SCAN, unlike the real metal; the moments lower that metal by about 40 meV per Y atom) and hcp Mg.", "Our list of phases has no other structure of this formula, so none was compared."], "values": {"formation_energy_eV_per_atom": -0.088, "energy_above_hull_meV_per_atom": 41, "cohesive_energy_eV_per_atom": 2.58, "band_gap_eV": 0.0, "states_at_fermi_level_per_eV_per_atom": 0.78, "unenhanced_sommerfeld_coefficient_mJ_per_K2_per_mol_of_atoms": 1.84, "density_g_per_cm3": 3.15, "volume_Å3_per_atom": 27.09, "magnetic_order": "none", "dimensions_of_bonding": 3, "is_polar": false, "nearest_neighbours_Å": {"Mg–Mg": 2.95, "La–La": 3.38, "Y–Y": 3.38}, "neighbours": {"La": "2 La at 3.38 Å and 12 Mg at 3.52 Å", "Y": "2 Y at 3.38 Å and 12 Mg at 3.46 Å", "Mg": "5 Mg (1 at 2.95, 2 at 3.09 and 2 at 3.38 Å), 4 Y at 3.46 Å and 2 La at 3.52 Å"}, "lowest_mixture_of_other_formulas": [{"formula": "LaMg3", "space_group": "Fm-3m", "share_of_atoms": 0.444, "formation_energy_eV_per_atom": -0.152, "structure_is_from": "the Materials Project"}, {"formula": "YMg2", "space_group": "P6_3/mmc", "share_of_atoms": 0.333, "formation_energy_eV_per_atom": -0.108, "structure_is_from": "the Materials Project"}, {"formula": "YMg", "space_group": "Pm-3m", "share_of_atoms": 0.222, "formation_energy_eV_per_atom": -0.112, "structure_is_from": "the Materials Project"}], "energy_above_that_mixture_meV_per_atom": 41}, "structure": {"cell": {"a": 9.124, "c": 3.381}, "sites": [["La", "1a", 0, 0, 0], ["Y", "2c", "1/3", "2/3", 0], ["Mg", "6k", 0.3383, 0, 0.5]], "relaxed_in": "r²SCAN", "before_relaxation": {"source": "a calculated one from the Alexandria database", "space_group": "P6/mmm", "cell": {"a": 9.118, "c": 3.376}, "sites": [["La", "1a", 0, 0, 0], ["Y", "2c", "1/3", "2/3", 0], ["Mg", "6k", 0.3374, 0, 0.5]]}}, "notes_on_the_results": {"notes": ["Weak moments appear on a coarse mesh of k-points, but not on the finest."]}, "run_times": {"relaxation_and_ground_state": ["The learned potential PET-MAD, first guess at the structure, which DFT may not use (9 atoms): 9 s on 4 vCPUs (AMD EPYC).", "r²SCAN single point, 10 runs (9 atoms): from 9 s (300 k-points, light settings) to 34 s (300 k-points, spin-polarised, light settings) on 4 vCPUs (AMD EPYC), summing to 3.9 min.", "r²SCAN single point, 8 runs (spin-polarised): from 9 s (18 atoms, 150 k-points, light settings) to 27 s (18 atoms, 216 k-points, light settings) on 16 vCPUs (AMD EPYC), summing to 1.8 min.", "r²SCAN relaxation, 3 runs (9 atoms): from 12 s (540 k-points, 4 steps) to 19 s (176 k-points, spin-polarised, 4 steps) on 16 vCPUs (AMD EPYC), summing to 46 s.", "r²SCAN single point with band energies (9 atoms, 300 k-points, bands at 118 k-points): 7 s on 16 vCPUs (AMD EPYC).", "Together these used 59 vCPU-minutes."]}}